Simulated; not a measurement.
{"formula": "Ca3Zn2", "space_group": "Immm", "property": "electric field gradients and quadrupole couplings", "method": {"name": "r²SCAN", "program": "dft", "known_error": "In our tests on 74 crystals, 83 quadrupole couplings of various elements lay typically 10% from the measured ones, and within 25% four times in five, though small ones can be far off."}, "notes": ["The gradients are for atoms at rest. Vzz is the tensor's principal value of largest size. A coupling is the size of eQVzz/h, for the isotope's tabulated quadrupole moment Q (Stone, IAEA, INDC(NDS)-0833, 2021). A site's number counts its element's sites in the structure's order."], "caution": "Some of these results are doubtful; see the notes after them.", "values": {"sites": {"Ca1": {"Vzz_1e21_V_per_m2": 4.24, "asymmetry": 0.08, "isotope": "43Ca", "quadrupole_coupling_size_MHz": 4.19, "highest_NQR_line_MHz": 0.897}, "Ca2": {"Vzz_1e21_V_per_m2": 0.2, "asymmetry": 0.45, "isotope": "43Ca", "quadrupole_coupling_size_MHz": 0.2, "highest_NQR_line_MHz": 0.042}, "Zn": {"Vzz_1e21_V_per_m2": 2.51, "asymmetry": 0.53, "Vzz_axis": "along c", "isotope": "67Zn", "quadrupole_coupling_size_MHz": 7.41, "highest_NQR_line_MHz": 2.12}}}, "structure": {"cell": {"a": 4.937, "b": 6.577, "c": 8.671}, "sites": [["Ca", "2a", 0, 0, 0], ["Ca", "4j", 0.5, 0, 0.2945], ["Zn", "4h", 0, 0.1893, 0.5]], "relaxed_in": "r²SCAN", "starting_structure": "a calculated one from the Alexandria database"}, "ground_state": {"method": "r²SCAN", "program": "dft", "energy_above_hull_meV_per_atom": 26, "magnetic_order": "none"}, "notes_on_the_results": {"notes": ["At Ca1 and Ca2, a coarser mesh of k-points may change the gradient by up to a quarter, or by 0.04 × 10²¹ V/m² where it is small.", "The remaining notes are on the crystal's structure and ground state.", "Another structure of this formula, one built by analogy with a form of Ca₃Hg₂, in space group P4/mbm, lies 21 meV per atom below the crystal."]}, "run_times": {"this_property": ["r²SCAN single point with electric field gradients (5 atoms, 3,200 k-points): 13 s on 16 vCPUs (AMD EPYC).", "r²SCAN single point with electric field gradients (5 atoms, 1,440 k-points): 12 s on 4 vCPUs (AMD EPYC).", "Together these used 4.3 vCPU-minutes."]}}